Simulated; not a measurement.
{"formula": "Ti2Fe2Rh2InGa", "space_group": "P-4m2", "property": "magnetic moments under pressure", "method": {"name": "r²SCAN, from cells of slightly less and more volume with the shape and atoms relaxed, at 0 K", "program": "dft", "known_error": "In our tests of r²SCAN on three strongly magnetic metals, the net moment's fall with pressure was within 12% of the measured one in two of them, but three times too small in YFe₂, and in 29 crystals whose d ln m/d ln V was 1 or more, another meta-GGA found no magnetic order in half, and typically differed by a factor of two in the rest."}, "notes": ["The remaining notes are on the crystal's structure and ground state.", "r²SCAN puts the magnetic metals Cr, Fe and Co too low in energy beside many of their compounds, so one that has been made can seem unstable, most of all where that element is among its competing phases.", "r²SCAN can give a metal moments that are too large, or that the real one lacks, and can choose the wrong order."], "structure": {"cell": {"a": 4.361, "c": 6.084}, "sites": [["Ti", "1a", 0, 0, 0], ["Ti", "1c", 0.5, 0.5, 0.5], ["Fe", "2g", 0, 0.5, 0.2613], ["Rh", "2g", 0, 0.5, 0.7321], ["In", "1b", 0.5, 0.5, 0], ["Ga", "1d", 0, 0, 0.5]], "relaxed_in": "r²SCAN", "starting_structure": "a calculated one from the Open Quantum Materials Database"}, "values": {"log_moment_slope_with_log_volume": 1.15, "hydrostatic_bulk_modulus_GPa": 160}, "ground_state": {"method": "r²SCAN", "program": "dft", "energy_above_hull_meV_per_atom": 97, "magnetic_order": "antiferromagnetic"}, "notes_on_the_results": {"notes": ["With 2% less and more volume (steps of 0.02 in ln V), and the shape and atoms relaxed, in the same magnetic order, the pressure changes by +3.32 and −3.09 GPa, which is a bulk modulus of 160 GPa. Each 1% of volume changes a by 0.35% and c by 0.31%.", "The integral of the spin density's size, which is 0.80 μB per atom, changes by −2.44% when squeezed and by +2.14% when stretched, so d ln m/d ln V is 1.15."]}, "run_times": {"this_property": ["r²SCAN relaxation in a fixed cell, 5 runs (8 atoms, 768 k-points, spin-polarised): from 40 s (2 steps) to 85 s (3 steps) on 16 vCPUs (Intel Xeon), summing to 5.4 min."]}}